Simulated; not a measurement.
{"title": "Al(CH₃)₃(g) → Al(CH₃)₂* + CH₃*, at an adatom and the nearest rest atom (bare Ga and bare Ga) on GaN(0001)-2×2 with Ga adatoms", "sort": "dissociative adsorption", "process": "epitaxy on GaN from the vapour, or its doping, pretreatment or contamination", "equation": "Al(CH₃)₃(g) → Al(CH₃)₂* + CH₃*", "surface": "GaN(0001)-2×2 with Ga adatoms: the face that ends in Ga, with one adatom over a second-layer atom (the T4 site) and one rest atom in each 2×2 unit. It is clean. The site is an adatom and the nearest rest atom (Ga and Ga), which are bare. In the equation, * marks a group on the surface.", "molecules": ["trimethylaluminium"], "series": [{"series": "dissociative adsorption, as the reaction changes (crystal: GaN; face: (0001)-2×2 with metal adatoms; cover of the other sites: none; at an adatom and the nearest rest atom (bare Ga and bare Ga))", "what_changes": "the reaction", "here": "Al(CH₃)₃(g) → Al(CH₃)₂* + CH₃*"}, {"series": "dissociative adsorption, as the crystal changes (reaction: Al(CH₃)₃(g) → Al(CH₃)₂* + CH₃*; face: (0001)-2×2 with metal adatoms; cover of the other sites: none; site: an adatom and the nearest rest atom)", "what_changes": "the crystal", "here": "GaN, at an adatom and the nearest rest atom (bare Ga and bare Ga)"}, {"series": "dissociative adsorption, as the face changes (reaction: Al(CH₃)₃(g) → Al(CH₃)₂* + CH₃*; crystal: GaN; cover of the other sites: none)", "what_changes": "the face", "here": "(0001)-2×2 with metal adatoms, at an adatom and the nearest rest atom (bare Ga and bare Ga)"}], "method": {"slab": "The slab has 8 atomic layers, and was built at the bulk's r²SCAN+rVV10 lattice constants. Its lowest two layers are held, as is the underside's ending of H on three dangling bonds in four and BF₃ on the fourth. The top's reconstruction and cover were chosen, and weren't tested against others. For this record DFT relaxed all but the 45 held atoms of the slab's 120 (Ga₅₁B₃N₄₈H₉F₉), in a periodic cell of 11.01 by 11.01 Å at 120° (1.05 nm²) that is 27.5 Å high.", "dft": "Plane-wave PAW DFT in our DFT code, with a cutoff of 570 eV (around which the plane waves fade out), a 2×2 mesh of k-points shifted from Γ by 0.5 and 0.5 of a step, Gaussian smearing of 0.02 eV and a dipole correction. Each gas is one molecule in a box, at the same cutoff. Structures were converged on r²SCAN+rVV10's own forces, to 0.03 eV/Å unless a doubt says otherwise, by our optimiser, in which a learned potential only chooses the next point. Each energy is then a single point with a search for lower electronic states, magnetic ones included. The values in HSE06-D3(BJ), rev-vdW-DF2, RPBE and ωB97M-V are such single points on r²SCAN+rVV10's structures, and not those methods' own minima or saddles. RPBE has no dispersion term, so can put a state that dispersion binds, as it does a large adsorbed molecule, far too high.", "search": "Paths were searched with the potential PET-MAD (PET-MAD-S 1.6, learned from r²SCAN without spin), with D3(BJ) added. From 2 choices of reacting atoms it relaxed 106 poses with the bonds half made, tried to climb from 12 of them to saddles, and drove the bonds from 10 other starts, and found 8 paths, repeats included. The choices were of these sorts: Al(CH₃)₂ goes to the Ga adatom and CH₃ to the Ga rest atom; Al(CH₃)₂ goes to the Ga rest atom and CH₃ to the Ga adatom. One of the lowest paths was then tried in DFT. Each saddle has a negative curvature in DFT, and was followed down on both sides. A lower path, or another reaction altogether, may exist. Any barrier between the gas and the path's start wasn't searched for in DFT.", "zero_point_terms": "They are harmonic, from the vibrations of 15 atoms at and around the reacting bonds, with all the others held. Each is for r²SCAN+rVV10's own states, and needn't suit a method whose value is between others. None is given for a value whose free molecule isn't wholly among those atoms.", "warnings": "The optimiser's points go through the program's interface for dynamics, which can warn of a trajectory's energy whenever the search jumps to an unrelated structure. A real change of electronic state at a given structure shows against its single point, and is then listed as a doubt."}, "known_errors": ["This sort of step missed our check against measurements. Against 3 measured activation energies of hydrides' and HCl's sticking on Si(001) and Ge(001), with zero-point terms added and the lowest of our mechanisms for each, r²SCAN+rVV10 was off by 0.33 eV on average (98% of their mean size), and too low in each. On the same structures the error was 0.26 eV (77%) in HSE06-D3(BJ), 0.21 eV (62%) in rev-vdW-DF2, 0.19 eV (57%) in RPBE. An apparent activation energy of sticking is only a rough measure of the saddle's energy from the gas.", "In 94 random steps of this kind, a second search with two to four times the tries found a path more than 0.1 eV lower, or one with no barrier, in 6, where barriers averaged 1.0 eV. Six slower ones hadn't ended, and neither search can find a mechanism that wasn't among its routes.", "On our structures, mostly of non-metals, VASP's single points repeated 133 of r²SCAN+rVV10's barriers to 0.008 eV on average (1% of their mean size), and 159 reaction energies to 0.012 eV (1%). A finer k-mesh moved such values by under 0.01 eV on average (under 1%), and by 0.17 eV at most.", "Energies are electronic ones, extrapolated to no smearing, with no zero-point, thermal or entropy terms and no spin–orbit coupling. They hold for this slab and coverage, and the slab's size wasn't varied for this case."], "doubts": ["Some of these results are doubtful; see the notes after them."], "reacting_bonds": {"site_and_mechanism": "Al(CH₃)₂ goes to the Ga rest atom and CH₃ to the Ga adatom", "bonds_to_break": ["Al121–C122"]}, "outcome": "One saddle was found on the path.", "values": [{"quantity": "barrier, for a later part of the step", "definition": "The energy of the saddle less that of the path's start.", "eV": {"r²SCAN+rVV10": 0.04, "HSE06-D3(BJ)": 0.02, "rev-vdW-DF2": -0.02, "RPBE": -0.06, "ωB97M-V": 0.01}, "agreement": "The slab's 4 methods with dispersion lie on both sides of zero, and span 0.06 eV. RPBE, without dispersion, has the opposite sign to r²SCAN+rVV10.", "zero_point_term_to_add_eV": {"r²SCAN+rVV10": -0.01}}, {"quantity": "saddle's energy from the gas, for a later part of the step", "definition": "The energy of the saddle less that of the reactants apart. It's negative where the saddle lies below the gas's level.", "eV": {"r²SCAN+rVV10": -1.75, "HSE06-D3(BJ)": -2.0, "rev-vdW-DF2": -1.46, "RPBE": -0.58, "ωB97M-V": -1.88}, "agreement": "The slab's 4 methods with dispersion agree on the sign, and span 0.54 eV, or 31% of r²SCAN+rVV10's value. RPBE, without dispersion, has the same sign as r²SCAN+rVV10."}, {"quantity": "reverse barrier, for a part of the step", "definition": "The energy of the saddle less that of the path's end.", "eV": {"r²SCAN+rVV10": 0.29, "HSE06-D3(BJ)": 0.34, "rev-vdW-DF2": 0.27, "RPBE": 0.26, "ωB97M-V": 0.19}, "agreement": "The slab's 4 methods with dispersion span 0.15 eV, or 52% of r²SCAN+rVV10's value.", "zero_point_term_to_add_eV": {"r²SCAN+rVV10": 0.0}}, {"quantity": "largest rise", "definition": "Each method's own largest rise from one state to a later one, between the reactants and the products, among the states that it calculated. In r²SCAN+rVV10 it's from the path's start to the saddle.", "eV": {"r²SCAN+rVV10": 0.04, "HSE06-D3(BJ)": 0.02, "rev-vdW-DF2": 0.0, "RPBE": 0.0, "ωB97M-V": 0.01}, "agreement": "The slab's 4 methods with dispersion span 0.04 eV.", "zero_point_term_to_add_eV": {"r²SCAN+rVV10": -0.01}}, {"quantity": "reaction energy", "definition": "The energy of the path's end less that of the reactants apart. It's negative where the step releases energy. The product is the minimum in which this path ends, and may not be the lowest.", "eV": {"r²SCAN+rVV10": -2.04, "HSE06-D3(BJ)": -2.33, "rev-vdW-DF2": -1.73, "RPBE": -0.84, "ωB97M-V": -2.07}, "agreement": "The slab's 4 methods with dispersion agree on the sign, and span 0.60 eV, or 29% of r²SCAN+rVV10's value. RPBE, without dispersion, has the same sign as r²SCAN+rVV10."}], "notes": ["No rate is given, since the barrier or the vibrations that were calculated don't support one."], "states": {"about": "All of these are r²SCAN+rVV10's, unless a key names another method. An atom's number is its place in the cell, and a bonded neighbour is any atom within about 1.3 times the sum of the covalent radii, which at a saddle can be a mere contact. Energies count from the surface before the step, with any arriving gas far away. An imaginary wavenumber is from DFT's curvature along a direction that the optimiser's model gave, so its size is a lower limit. Stiff vibrations are the harmonic ones above 1300 cm⁻¹, of the atoms around the reacting bonds alone. A slab's gap and edges are those of the whole thin slab at its k-points, surface states and underside included, so they aren't the material's own. Those points omit Γ, so they can overstate even the slab's gap, and serve only to compare states. Where a molecule has no bound empty level, its LUMO is a state of its box. The dipole is the whole cell's, and is positive where its positive end is on top.", "in_order": [{"state": "the surface before the step", "is": "a minimum", "bonded_neighbours_Å": {"Ga3": "N17 1.89, N13 1.89, N15 1.89", "Ga119": "Ga4 2.45, Ga6 2.45, Ga1 2.45"}, "bader_charges_e": {"Ga3": 1.59, "Ga119": 0.02}, "gap_eV": {"r²SCAN+rVV10": 1.21, "HSE06-D3(BJ)": 1.7}, "band_edges_from_the_vacuum_eV": {"r²SCAN+rVV10": {"highest_filled": -4.92, "lowest_empty": -3.71}, "HSE06-D3(BJ)": {"highest_filled": -5.01, "lowest_empty": -3.32}}, "dipole_e_Å": 1.11}, {"state": "the arriving gas", "is": "a molecule of AlC₃H₉", "lengths_Å": {"Al121–C122": 1.95}, "stiff_vibrations_per_cm": [1442, 1447, 3008, 3070, 3098], "bonded_neighbours_Å": {"Al121": "C126 1.95, C122 1.95, C130 1.95", "C122": "H124 1.09, H125 1.09, H123 1.10, Al121 1.95"}, "bader_charges_e": {"Al121": 2.35, "C122": -0.75}, "homo_lumo_gap_eV": {"r²SCAN+rVV10": 5.76, "HSE06-D3(BJ)": 6.41}}, {"state": "the path's start", "is": "a minimum", "energy_eV": -1.79, "lengths_Å": {"Al121–Ga3": 3.73, "C122–Ga119": 2.07, "Al121–C122": 2.35}, "stiff_vibrations_per_cm": [1427, 1448, 2996, 3046, 3135], "bonded_neighbours_Å": {"Ga3": "N17 1.89, N13 1.90, N15 1.90", "Ga119": "C122 2.07, Ga4 2.44, Ga6 2.46, Ga1 2.81, Al121 2.60", "Al121": "C130 1.96, C126 1.99, C122 2.35, Ga119 2.60, Ga1 2.67", "C122": "H123 1.09, H124 1.10, H125 1.10, Ga119 2.07, Al121 2.35"}, "bader_charges_e": {"Ga3": 1.62, "Ga119": 0.2, "Al121": 2.19, "C122": -0.58, "sum over the atoms from the gas": 0.1}, "gap_eV": {"r²SCAN+rVV10": 1.34, "HSE06-D3(BJ)": 1.84}, "dipole_e_Å": 1.36, "other_bonds_since_the_reactants": "Ga1–Al121 and Ga119–Al121 formed"}, {"state": "the saddle", "is": "a saddle", "energy_eV": -1.75, "lengths_Å": {"Al121–Ga3": 3.53, "C122–Ga119": 2.0, "Al121–C122": 2.85}, "angles_deg": {"C122–Al121–Ga3": 119, "Al121–C122–Ga119": 70}, "imaginary_wavenumber_per_cm": 74, "stiff_vibrations_per_cm": [1436, 1450, 3013, 3075, 3137], "bonded_neighbours_Å": {"Ga3": "N17 1.89, N13 1.89, N15 1.90", "Ga119": "C122 2.00, Ga6 2.47, Ga4 2.47, Ga1 2.87, Al121 2.85", "Al121": "C130 1.96, C126 1.99, Ga1 2.61, Ga119 2.85", "C122": "H123 1.09, H125 1.09, H124 1.10, Ga119 2.00"}, "bader_charges_e": {"Ga3": 1.62, "Ga119": 0.34, "Al121": 2.09, "C122": -0.43, "sum over the atoms from the gas": 0.12}, "gap_eV": {"r²SCAN+rVV10": 1.31, "HSE06-D3(BJ)": 1.79}, "dipole_e_Å": 1.28, "other_bonds_since_the_reactants": "Ga1–Al121 formed"}, {"state": "the path's end", "is": "a minimum", "energy_eV": -2.04, "lengths_Å": {"Al121–Ga3": 3.0, "C122–Ga119": 1.97, "Al121–C122": 3.9}, "stiff_vibrations_per_cm": [1443, 1449, 3026, 3103, 3128], "bonded_neighbours_Å": {"Ga3": "N13 1.94, N17 1.94, N15 1.95, C126 2.14", "Ga119": "C122 1.97, Ga6 2.49, Ga4 2.49, Ga1 3.06", "Al121": "C130 1.96, C126 2.15, Ga1 2.61, Ga11 2.70", "C122": "H125 1.09, H123 1.09, H124 1.09, Ga119 1.97"}, "bader_charges_e": {"Ga3": 1.61, "Ga119": 0.45, "Al121": 1.95, "C122": -0.39, "sum over the atoms from the gas": 0.12}, "gap_eV": {"r²SCAN+rVV10": 1.22, "HSE06-D3(BJ)": 1.67}, "dipole_e_Å": 1.29, "other_bonds_since_the_reactants": "Ga1–Al121, Ga3–C126 and Ga11–Al121 formed, and Ga1–Ga119 parted"}]}, "structures": {"about": "Positions in Å of the reacting groups and the atoms that hold them, with the vacuum along +z. The slab is periodic in its plane, so two bonded atoms may be printed a cell apart. The minima and saddles are r²SCAN+rVV10's.", "the path's start": "Ga1 3.71 0.09 16.55; Ga3 0.92 1.59 16.19; Ga4 6.35 1.57 16.53; Ga6 3.72 3.12 16.55; Ga11 0.90 -1.58 16.53; N13 1.85 -0.01 15.79; N15 -0.94 1.59 15.81; N17 1.86 3.19 15.83; Ga119 4.81 1.91 18.39; Al121 2.89 0.30 19.09; C122 4.37 1.58 20.39; H123 4.96 0.80 20.85; H124 4.79 2.55 20.67; H125 3.37 1.61 20.85; C126 1.25 1.43 19.04; H127 1.47 2.49 18.86; H128 0.48 1.09 18.32; H129 0.68 1.38 19.97; C130 3.02 -1.30 20.21; H131 4.04 -1.69 20.26; H132 2.69 -1.09 21.23; H133 2.39 -2.10 19.82", "the saddle": "Ga1 3.70 0.08 16.52; Ga3 0.92 1.59 16.18; Ga4 6.33 1.57 16.57; Ga6 3.72 3.10 16.58; Ga11 0.92 -1.57 16.53; N13 1.84 0.00 15.76; N15 -0.94 1.60 15.80; N17 1.86 3.19 15.83; Ga119 4.77 1.90 18.47; Al121 2.60 0.09 18.89; C122 4.45 1.62 20.42; H123 4.95 0.74 20.82; H124 4.94 2.51 20.84; H125 3.42 1.66 20.77; C126 1.16 1.45 19.00; H127 1.53 2.48 19.02; H128 0.31 1.43 18.30; H129 0.62 1.28 19.95; C130 2.84 -1.27 20.28; H131 3.88 -1.62 20.34; H132 2.57 -0.88 21.27; H133 2.22 -2.14 20.08", "the path's end": "Ga1 3.65 0.04 16.52; Ga3 0.94 1.57 16.42; Ga4 6.32 1.57 16.60; Ga6 3.71 3.09 16.58; Ga11 0.95 -1.55 16.44; N13 1.83 0.02 15.68; N15 -0.92 1.61 15.81; N17 1.86 3.18 15.85; Ga119 4.82 2.02 18.54; Al121 2.02 -0.25 18.54; C122 4.72 1.77 20.49; H123 4.88 0.73 20.76; H124 5.53 2.36 20.93; H125 3.78 2.12 20.91; C126 0.94 1.60 18.55; H127 1.75 2.12 19.07; H128 0.23 2.42 18.34; H129 0.33 1.04 19.27; C130 2.12 -0.79 20.42; H131 2.80 -1.64 20.53; H132 2.48 0.01 21.06; H133 1.15 -1.11 20.80"}, "notes_on_the_results": {"doubts": ["At the path's start Al121–C122 parted already. No saddle was located for that, and one may lie higher."]}, "run_times": ["relaxations with the learned potential PET-MAD and D3(BJ) (120 atoms): 30 s on 8 vCPUs (Intel Xeon).", "search for the step's paths with the learned potential PET-MAD and D3(BJ) (133 atoms): 4,592 s on 16 vCPUs (AMD EPYC).", "r²SCAN+rVV10 relaxation in our DFT code, with the learned potential PET-MAD choosing the steps, 3 runs (120 to 133 atoms): 118 to 206 s each on 16 vCPUs (AMD EPYC).", "r²SCAN+rVV10 single point in our DFT code, with a search for lower electronic states, 6 runs (120 to 133 atoms): 305 to 408 s each on 16 vCPUs (AMD EPYC).", "r²SCAN+rVV10 relaxation of a molecule in our DFT code, with the learned potential PET-MAD choosing the steps (13 atoms): 46 s on 8 vCPUs (AMD EPYC).", "r²SCAN+rVV10 single point of a molecule in our DFT code, with a search for lower electronic states (13 atoms): 44 s on 8 vCPUs (AMD EPYC).", "r²SCAN+rVV10 search for saddles and their ends in our DFT code, with the learned potential PET-MAD choosing the steps (133 atoms): 654 s on 16 vCPUs (AMD EPYC).", "rev-vdW-DF2 single point of a molecule in our DFT code, with a search for lower electronic states (13 atoms): 31 s on 8 vCPUs (AMD EPYC).", "RPBE single point of a molecule in our DFT code, with a search for lower electronic states (13 atoms): 19 s on 8 vCPUs (AMD EPYC).", "HSE06-D3(BJ) single point of a molecule in our DFT code, with a search for lower electronic states (13 atoms): 40 s on 8 vCPUs (AMD EPYC).", "ωB97M-V single point of a molecule in our DFT code, with a search for lower electronic states (13 atoms): 93 s on 8 vCPUs (AMD EPYC).", "rev-vdW-DF2 single point in our DFT code, with a search for lower electronic states (120 atoms): 223 s on 16 vCPUs (AMD EPYC).", "RPBE single point in our DFT code, with a search for lower electronic states (120 atoms): 200 s on 16 vCPUs (AMD EPYC).", "HSE06-D3(BJ) single point in our DFT code, with a search for lower electronic states (120 atoms): 27 s on one H200.", "ωB97M-V single point in our DFT code, with a search for lower electronic states (120 atoms): 63 s on one H200.", "rev-vdW-DF2 single points on 3 structures in our DFT code, with a search for lower electronic states (133 atoms): 599 s on 16 vCPUs (AMD EPYC).", "RPBE single points on 3 structures in our DFT code, with a search for lower electronic states (133 atoms): 420 s on 16 vCPUs (AMD EPYC).", "HSE06-D3(BJ) single points on 3 structures in our DFT code, with a search for lower electronic states (133 atoms): 72 s on one H200.", "ωB97M-V single points on 3 structures in our DFT code, with a search for lower electronic states (133 atoms): 186 s on one H200.", "r²SCAN+rVV10 force constants by finite differences in our DFT code, 4 runs (120 to 133 atoms): 1,064 to 2,086 s each on 16 vCPUs (AMD EPYC).", "r²SCAN+rVV10 force constants by finite differences in our DFT code (13 atoms): 227 s on 8 vCPUs (AMD EPYC)."]}